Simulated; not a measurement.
{"formula": "AgHg2AlTe4", "space_group": "I-42m", "property": "point defect", "of": {"defect": "Hg vacancy"}, "method": {"name": "r²SCAN+rVV10 supercell at one k-point, searched from several starting structures in PBEsol, corrected for its size, and set against HSE06's band edges", "program": "VASP 6.6.1, with our DFT code for the band edges and the permittivity, and pydefect 0.10.1 for the correction", "known_error": "This sort of defect wasn't checked systematically, but donors' levels deeper than 0.1 eV were 0.4 eV from measured ones on average, and anion vacancies' 0.6 eV; formation energies were 0.5 eV off for Schottky and Frenkel pairs, nearly all in halides, and a like calculation of neutral oxygen vacancies was 0.8 eV off."}, "notes": ["Charges from +4 to −2 were calculated, in a supercell of 48 atoms whose images lie 11.9 Å apart. There, at one mean-value k-point, away from Γ, VASP relaxed 23 defect structures with PBEsol, and then, with r²SCAN+rVV10, the best at each charge that the defect held. A relaxation stops, often at its first step in the second functional, once it is predicted to gain under 4 meV more in the first or 8 meV in the second, and that gain is counted. One that runs out of steps may have up to 50 meV left. The size correction (after Kumagai and Oba) uses a static permittivity of 14.5 to 18.3 by axis.", "The remaining notes are on the crystal's structure and ground state.", "The ground state's two gaps alone don't show whether spin–orbit coupling has inverted the bands.", "r²SCAN+rVV10 puts Cu's and Ag's filled d levels too high, so such a compound's gap is typically 0.6 to 1.1 eV too narrow, and can close.", "With spin–orbit coupling a gap in r²SCAN+rVV10 is usually too narrow, unless the bands are inverted, so it needn't be nearer the real one than the gap without."], "caution": "Some of these results are doubtful; see the notes after them.", "values": {"host_band_gap_eV": 0.97, "stable_charges": [0, -2], "transition_levels": [{"charges": "0/-2", "above_valence_band_eV": 0.19, "below_conduction_band_eV": 0.78}], "formation_energy_with_fermi_level_at_valence_band_top_eV": {"+4": 2.33, "+3": 2.03, "+2": 1.94, "+1": 1.55, "0": 1.37, "-2": 1.75}, "formation_energy_with_fermi_level_in_mid_gap_eV": 0.78, "growth_for_these_energies": {"favours_the_defect": "most", "chemical_potentials_from_elements_at_0_K_eV": {"Hg": -0.32}, "in_equilibrium_with": ["elemental Te", "solid HgTe from the Materials Project"]}, "opposite_growth": {"chemical_potentials_from_elements_at_0_K_eV": {"Hg": 0.0}, "in_equilibrium_with": ["elemental Ag", "solid AgAlTe₂ from the Materials Project", "solid HgAl₂Te₄ from the Materials Project"], "adds_to_formation_energy_eV": 0.32}}, "structure": {"cell": {"a": 6.433, "c": 12.531}, "sites": [["Ag", "2a", 0, 0, 0], ["Hg", "4d", 0, 0.5, 0.25], ["Al", "2b", 0, 0, 0.5], ["Te", "8i", 0.2401, 0.2401, 0.3834]], "relaxed_in": "r²SCAN+rVV10", "starting_structure": "a calculated one from the Alexandria database"}, "ground_state": {"method": "r²SCAN+rVV10", "program": "our DFT code", "energy_above_hull_meV_per_atom": 2, "magnetic_order": "none"}, "notes_on_the_results": {"notes": ["Aligned by the mean electrostatic potential, HSE06's valence-band top lies 0.25 eV below r²SCAN+rVV10's, and its conduction-band bottom 0.19 eV above r²SCAN+rVV10's, whose gap is 0.53 eV with the supercell's settings. These values leave out spin–orbit coupling, which narrows the ground state's gap by 0.21 eV. Unless it is said below, a deep level stays put while those edges move, so its depth changes by that edge's shift.", "The level (0/−2) takes more than one electron at once (negative U), and there the charge −1 lies 0.10 eV higher by a hydrogen-like estimate. No positive state was found to be stable in the gap (though the crossing (+1/0) lies only 0.18 eV inside the valence band).", "At a charge of −2, its 4 nearest Te (at first 2.82 Å away) move about 0.3 Å inwards. At a charge of 0, its 4 nearest Te (at first 2.82 Å away) move by 0.3 to 0.7 Å inwards, and two Te have formed a bond of 2.88 Å.", "At a charge of +2 it or the atoms near it can rearrange, but the best such structure that was found misses being stable by 0.57 eV where it comes nearest: one Te atom nearby moves 3.4 Å, into the empty site, and then has 3 Te at 2.91 to 2.95 Å.", "These energies put the crystal 2 meV per atom above its competing phases of other formulas, which is within the functional's error, so it is taken as level with them, which narrows the chemical potentials' range or fixes them.", "At a charge of 0 at least one starting structure didn't settle, or rearranged the whole cell, and is left out. At a charge of 0 or above, the vacancy's holes can bond the anions around it in many ways. So further starting structures brought those anions together, or moved one towards the empty site. The most promising new structures, if any, were also relaxed in r²SCAN+rVV10, and count where it finds them clearly lower. A still lower one isn't ruled out.", "With the Fermi level less than 0.09 eV below the conduction-band bottom its energy is below zero, so it would form until it had pushed the Fermi level back.", "At a charge of +1, where it isn't stable, the last carriers may be the band's own, which only so small a cell holds near the defect. Only the nearest neighbours are listed, so longer bonds may be left out."]}, "run_times": {"this_property": ["Our DFT code, r²SCAN single point, 2 runs (8 atoms): 5 s (32 k-points) and 15 s (147 k-points) on 4 vCPUs (AMD EPYC).", "Our DFT code, r²SCAN single point with band energies, 3 runs (8 atoms): from 11 s (75 k-points, bands at 4 k-points) to 24 s (5×5×5 k-mesh, bands at 61 k-points) on 4 vCPUs (AMD EPYC), summing to 50 s.", "Our DFT code, HSE06 single point with band energies (8 atoms, 75 k-points, bands at 2 k-points): 68 s on 16 vCPUs (AMD EPYC).", "Our DFT code, HSE06 single point (8 atoms, 75 k-points): 53 s on 16 vCPUs (AMD EPYC).", "Our DFT code, r²SCAN DFPT Γ-point phonons, permittivity and Born charges with their ground state (8 atoms, 147 k-points, further k-points of its own for the field's response): 84 s on 16 vCPUs (AMD EPYC).", "pydefect, finite-size charge corrections, 22 runs: 2 to 4 s each on 4 vCPUs (AMD EPYC), summing to 49 s.", "Its runs, timed or not, include those on the perfect crystal, and any on an element, but not those behind its hull of competing phases."]}}